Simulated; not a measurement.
{"reaction": "WOCl4(py) → WOCl4 + pyridine", "what": "Loss of py from tetrachlorooxo(pyridine)tungsten as a neutral molecule, in the gas", "ligands": {"py": "pyridine"}, "about": "Each species is calculated as one uncharged molecule in vacuum, in its lowest form found, whatever its form in a real solid, liquid or vapour. Molecules are chosen to fill series, and some have never been made.", "series": ["Loss of L from WOCl4L as a neutral molecule, in the gas"], "method": {"program": "The DFT code, in Gaussian basis sets, with all electrons and scalar relativity (X2C).", "structures": "Shapes, conformers and spins were searched with the learned potential OrbMol-v2. The lowest few of each spin were then relaxed in PBE0-D3(BJ), which also gave the harmonic vibrations. That used x2c-TZVPPall on C and H, and the energies' basis on other atoms.", "energies": "Single points on those structures, each with a search for lower electronic states, in x2c-TZVPPall (quadruple zeta from K on) with added diffuse functions, and with no counterpoise correction. Open shells are unrestricted, and so is a singlet where that lowers it. Each species has the spin that is lowest in ωB97M-V, which is the main method. ωB97M(2) is a double hybrid.", "CCSD(T)": "On restricted Hartree–Fock orbitals, in x2c-TZVPPall, plus MP2's change on going to x2c-QZVPPall with added diffuse functions. Hf to Hg instead have cc-pwCVTZ-PP and cc-pwCVQZ-PP, with core potentials. The valence is correlated, with any shells just under it, and the rest is frozen. It isn't extrapolated to a complete basis.", "thermal_terms": "An ideal gas at 1 bar, of rigid rotors with PBE0-D3(BJ)'s unscaled harmonic vibrations. The entropy of modes under about 100 cm⁻¹ is damped by Grimme's formula. Only one conformer counts, so entropies and free energies of floppy molecules are rough. All the methods share these terms, and the spin–orbit shift.", "charges_and_bond_orders": "Intrinsic charges and spin populations come from the DFT code's own form of intrinsic atomic orbitals, and bond orders are Wiberg–Mayer indices in similar orbitals.", "spin_orbit_coupling": "Its shift is that of self-consistent two-component PBE0, in a triple-zeta basis with spin–orbit core potentials on heavy atoms. A light degenerate radical has its first-order lowering instead, and a free F, Cl or Br atom has its hydride's shift plus that lowering (an atom's from the DFT code's built-in PBE atom)."}, "check_against_measurements": "On 25 measured binding enthalpies of neutral ligands (mostly CO on transition metals, and amines and ethers on group 13), ωB97M-V is off by a mean of 13 kJ/mol (12%), and misses the marks that were set beforehand. Its changes between like molecules are 52% off, and 23 of the 27 clear ones have the right sign. The other methods' mean errors are PBE0-D3(BJ) 14% (a miss), r²SCAN-D4 17% (a miss), ωB97M(2) 27% (a miss), CCSD(T) 9.9% on 18. CCSD(T)'s leaves out 2 cases with a free Cu atom or opposed spins, withheld by a rule made after this check showed that such values can be far off.", "check_of_the_search": "Of 139 random reactions that were searched again, with 2.5 times the effort and other random starts, 0 of 263 species and 2 of 32 saddles came out over 4 kJ/mol lower. The largest fall in a barrier was 41 kJ/mol (13%). The reaction enthalpies moved by a mean of 0.1 kJ/mol (0.04%). That leaves out 1 whose repeat hadn't ended.", "products_less_reactants": {"enthalpy_at_298_K_kJ_per_mol": {"ωB97M-V": 98.7, "PBE0-D3(BJ)": 93.6, "r²SCAN-D4": 91.0, "ωB97M(2)": 107.1, "CCSD(T)": 104.2}, "agreement": "The 5 values agree on its sign. They span 16 kJ/mol, or 16% of ωB97M-V's.", "its_parts_kJ_per_mol": {"ωB97M-V electronic energy": 106.5, "spin–orbit shift": -0.6, "PBE0-D3(BJ) zero-point energy": -6.1, "heating to 298 K": -1.1}, "PBE0-D3(BJ)_entropy_at_298_K_J_per_mol_K": 172, "ωB97M-V_Gibbs_energy_at_1_bar_kJ_per_mol": {"298 K": 47, "500 K": 11, "700 K": -24}, "D3(BJ)_dispersion's_part_of_PBE0's_value_kJ_per_mol": 25.1}, "the_broken_bond_in_PBE0-D3(BJ)": {"ligand": "py", "distances_Å": {"W–N": 2.463}, "bond_order": 0.24, "relaxed_force_constant_N_per_m": 71, "ligand's_intrinsic_charge_e": 0.14, "ligand's_Bader_charge_e": 0.08, "electronic_energy_to_part_the_unrelaxed_fragments_kJ_per_mol": 125, "their_relaxation_afterwards_kJ_per_mol": {"the rest": -22, "the ligand": -1}}, "ceilings_on_the_rate": {"method": "A rough ceiling, as no path was searched: the equilibrium constant, times the rate at which the two products would rejoin if every collision of hard spheres 5 Å across did so, and at most kT/h. A barrier to rejoining, a change of spin or the need to line up makes the real rate lower, perhaps by powers of ten. It's the forward rate alone, in the high-pressure limit, so a small molecule at a reactor's pressure can be far slower, and a surface far faster. The rates aren't checked against measurements, and an error of 10 kJ/mol changes one 8-fold at 300 °C. The methods share their entropies, whose error can be tenfold too, and isn't in the spread.", "200 °C": {"log10_of_the_rate_per_s": {"ωB97M-V": 7.9, "PBE0-D3(BJ)": 8.5, "r²SCAN-D4": 8.8, "ωB97M(2)": 7.0, "CCSD(T)": 7.3}, "spread_across_methods_in_powers_of_ten": 1.8, "in_ωB97M-V": {"set_by": "the products' parting", "ΔH_kJ_per_mol": 96, "log10_of_the_prefactor_of_exp(−ΔH/RT)_per_s": 18.5}}, "300 °C": {"log10_of_the_rate_per_s": {"ωB97M-V": 9.8, "PBE0-D3(BJ)": 10.3, "r²SCAN-D4": 10.5, "ωB97M(2)": 9.0, "CCSD(T)": 9.3}, "spread_across_methods_in_powers_of_ten": 1.5, "in_ωB97M-V": {"set_by": "the products' parting", "ΔH_kJ_per_mol": 95, "log10_of_the_prefactor_of_exp(−ΔH/RT)_per_s": 18.4}}, "400 °C": {"log10_of_the_rate_per_s": {"ωB97M-V": 11.1, "PBE0-D3(BJ)": 11.5, "r²SCAN-D4": 11.7, "ωB97M(2)": 10.5, "CCSD(T)": 10.7}, "spread_across_methods_in_powers_of_ten": 1.2, "in_ωB97M-V": {"set_by": "the products' parting", "ΔH_kJ_per_mol": 93, "log10_of_the_prefactor_of_exp(−ΔH/RT)_per_s": 18.3}}}, "species": [{"species": "WOCl4(py)", "name": "tetrachlorooxo(pyridine)tungsten", "formula": "C5H5Cl4NOW", "spin": "singlet", "starts_relaxed": {"by the learned potential": 40, "by DFT, until clearly higher": 2}, "in_PBE0-D3(BJ)": {"bonds_to_the_centre": [{"ligand": "O", "count": 1, "distances_Å": {"W–O": 1.671}, "bond_order": 1.99, "relaxed_force_constant_N_per_m": 974, "ligand's_intrinsic_charge_e": -0.4}, {"ligand": "Cl", "count": 4, "distances_Å": {"W–Cl": 2.306}, "bond_order": 0.83, "relaxed_force_constant_N_per_m": 212, "ligand's_intrinsic_charge_e": -0.32}, {"ligand": "py", "count": 1, "distances_Å": {"W–N": 2.463}, "bond_order": 0.24, "relaxed_force_constant_N_per_m": 71, "ligand's_intrinsic_charge_e": 0.14}], "angles_degrees": {"Cl–W–Cl": [89, 163], "Cl–W–N": [82], "Cl–W–O": [98], "N–W–O": [180]}, "centre's_charge_e": {"intrinsic": 1.54, "Bader": 2.73}, "dipole_moment_D": 6.48, "highest_filled_level_eV": -8.42, "orbital_gap_eV": 4.15, "zero_point_energy_kJ_per_mol": 263.5, "entropy_at_298_K_J_per_mol_K": 493, "strongest_harmonic_infrared_bands_[cm⁻¹,km/mol]": [[363, 285], [715, 52], [1046, 58], [1070, 138], [1679, 43]], "atoms_Å": "W 0.000 0.000 0.000; O 1.268 0.828 -0.707; Cl -1.571 1.687 -0.047; Cl 0.441 0.528 2.200; Cl -0.948 -0.860 -1.917; Cl 1.061 -2.020 0.332; C -2.604 -0.657 2.002; C -3.656 -1.307 2.616; C -3.964 -2.598 2.222; C -3.205 -3.186 1.225; C -2.169 -2.464 0.664; N -1.868 -1.220 1.042; H -2.333 0.352 2.282; H -4.218 -0.802 3.390; H -4.783 -3.136 2.683; H -3.404 -4.191 0.880; H -1.553 -2.889 -0.116"}}, {"species": "WOCl4", "name": "tetrachlorooxotungsten", "formula": "Cl4OW", "spin": "singlet", "starts_relaxed": {"by the learned potential": 16, "by DFT, until clearly higher": 3}, "in_PBE0-D3(BJ)": {"bonds_to_the_centre": [{"ligand": "O", "count": 1, "distances_Å": {"W–O": 1.662}, "bond_order": 1.98, "relaxed_force_constant_N_per_m": 1019, "ligand's_intrinsic_charge_e": -0.4}, {"ligand": "Cl", "count": 4, "distances_Å": {"W–Cl": 2.281}, "bond_order": 0.89, "relaxed_force_constant_N_per_m": 235, "ligand's_intrinsic_charge_e": -0.28}], "angles_degrees": {"Cl–W–Cl": [87, 152], "Cl–W–O": [104]}, "centre's_charge_e": {"intrinsic": 1.54, "Bader": 2.67}, "dipole_moment_D": 0.58, "highest_filled_level_eV": -8.94, "orbital_gap_eV": 4.01, "zero_point_energy_kJ_per_mol": 23.2, "entropy_at_298_K_J_per_mol_K": 383, "strongest_harmonic_infrared_bands_[cm⁻¹,km/mol]": [[154, 31], [264, 3], [391, 299], [411, 6], [1092, 89]], "atoms_Å": "W 0.000 0.000 0.000; O -0.677 -0.722 1.335; Cl -1.793 0.533 -1.306; Cl 0.365 -1.734 -1.436; Cl 2.242 -0.050 0.422; Cl 0.086 2.213 0.551"}}, {"species": "pyridine", "name": "pyridine", "formula": "C5H5N", "smiles": "c1ccncc1", "spin": "singlet"}], "run_times": ["search over shapes, conformers and spins, with the learned potential OrbMol-v2, 3 runs (6 to 17 atoms): 12 to 88 s each on 4 vCPUs (AMD EPYC).", "PBE0-D3(BJ) relaxations and vibrations, in the DFT code (17 atoms): 418 s on 16 vCPUs (Intel Xeon).", "single points in four functionals, with PBE0's charges and bond orders, in the DFT code (17 atoms): 160 s on 16 vCPUs (AMD EPYC).", "PBE0-D3(BJ) relaxations and vibrations, in the DFT code, 2 runs (6 to 11 atoms): 23 to 598 s each on 4 vCPUs (AMD EPYC).", "single points in four functionals, with PBE0's charges and bond orders, in the DFT code, 2 runs (6 to 11 atoms): 44 to 90 s each on 4 vCPUs (AMD EPYC).", "PBE0 single points without and with spin–orbit coupling, in the DFT code (17 atoms): 54 s on 8 vCPUs (AMD EPYC).", "CCSD(T) in a triple-zeta basis, and MP2 in a quadruple-zeta one, in the DFT code (17 atoms): 36 s on one H200.", "PBE0 single points without and with spin–orbit coupling, in the DFT code, 2 runs (6 to 11 atoms): 5 to 12 s each on 4 vCPUs (AMD EPYC).", "CCSD(T) in a triple-zeta basis, and MP2 in a quadruple-zeta one, in the DFT code, 2 runs (6 to 11 atoms): 17 to 43 s each on 16 vCPUs (AMD EPYC).", "PBE0-D3(BJ) single points of the two unrelaxed fragments, in the DFT code (6 atoms): 16 s on 8 vCPUs (AMD EPYC)."]}